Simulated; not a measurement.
{"formula": "CsHg4I", "space_group": "F-43m", "property": "refractive index and optical absorption", "method": {"name": "r²SCAN by independent particles, moved to HSE06's gap, without excitons, local fields, phonons or spin–orbit coupling", "program": "dft", "known_error": "In our tests on 54 crystals with direct gaps over 1.2 eV, it missed the refractive index measured below the gap by 3% on average, while Abbe numbers were about a quarter too high, and absorption near the edge was often only half the measured."}, "notes": ["The remaining notes are on the crystal's structure and ground state.", "With spin–orbit coupling a gap in r²SCAN is usually too narrow, so it needn't be nearer the real one than the gap without."], "caution": "Some of these results are doubtful; see the notes after them.", "values": {"refractive_index_at_long_wavelengths": 2.97, "electronic_permittivity": 8.81, "refractive_index_at_589_nm": 3.89, "abbe_number": null, "onset_of_direct_absorption_at_1_per_μm_eV": 1.19, "onset_above_band_gap_eV": 0.3, "onset_of_direct_absorption_at_10_per_μm_eV": 2.11, "direct_absorption_at_589_nm_per_μm": 9.8, "efficiency_of_an_ideal_solar_cell_0.5_μm_thick_by_direct_absorption_percent": 21.8}, "structure": {"cell": {"a": 9.52}, "sites": [["Cs", "4a", 0, 0, 0], ["Hg", "16e", 0.6233, 0.6233, 0.6233], ["I", "4c", 0.25, 0.25, 0.25]], "relaxed_in": "r²SCAN", "starting_structure": "a calculated one from the Alexandria database"}, "ground_state": {"method": "r²SCAN", "program": "dft", "energy_above_hull_meV_per_atom": 89, "magnetic_order": "none"}, "notes_on_the_results": {"notes": ["Every transition is moved down by 0.06 eV, which makes the least direct gap 1.13 eV, as in HSE06. The band gap in HSE06 is 0.89 eV, and without phonons nothing is absorbed between the two.", "The transition across r²SCAN's least direct gap, at Γ, is allowed: its Kane energy 2|p|²/m is 13.31 eV, as a mean over polarisations. That is summed over the 3 transitions within about 0.03 eV of the lowest.", "Up to 8 eV, the mean ε₂, smoothed by 0.1 eV, has peaks of 12 at 3.0 eV and 14 at 3.8 eV.", "Light of 589 nm lies above the direct gap, so the index there is the real part of a complex one, which we haven't tested and which can change fast with the wavelength. The index rises by 0.3446 from 656 to 486 nm, for an Abbe number of 8.4, which doesn't count, since the crystal absorbs at or near those wavelengths.", "Sunlight (AM1.5G) offers 52.1 mA/cm² above the band gap of 0.89 eV, of which a film 500 nm thick on a mirror, with no reflection at its front, absorbs 39.9 by direct transitions. With only the radiative loss of a perfect absorber with that gap, a film's efficiency would be 21.8%.", "Spin–orbit coupling, which is left out, narrows the least direct gap by 0.21 eV, and may move the onsets by as much. The absorption at 589 nm could then be much stronger. A solar cell's efficiency could be far from this one.", "The onsets share the error of HSE06's gap. In our tests on 27 semiconductors to which it gave under 1 eV, HSE06 missed the measured gap by 0.2 eV on average.", "The remaining notes are on the crystal's structure and ground state.", "Without spin–orbit coupling, a narrow gap in r²SCAN of a compound of Sb, Te, Hg or Tl can be too wide as well as too narrow."]}, "run_times": {"this_property": ["HSE06 single point (6 atoms, 4×4×4 k-mesh): 6 s on 16 vCPUs (AMD EPYC).", "r²SCAN single point with independent-particle optics (6 atoms, 6×6×6 k-mesh, 91 bands, k·p interpolation between the k-points): 53 s on 4 vCPUs (Intel Xeon).", "r²SCAN single point with independent-particle optics (6 atoms, 6×6×6 k-mesh, 1 k-point for the optics, 11 empty bands): 26 s on 4 vCPUs (Intel Xeon).", "Together these used 6.9 vCPU-minutes."]}}